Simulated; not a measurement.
{"film": "amorphous HfAl₂O₅", "gas": "N₂", "method": "Plane-wave PAW DFT in VASP 6.6.1, at Γ, in fixed periodic cells with one neutral molecule or atom of the gas. The learned potential PET-MAD-S 1.6, with D3, proposed the sites and paths, and chose the optimiser's steps. Any structure here was then relaxed on r²SCAN+rVV10's own forces, with a cutoff of 400 eV and VASP's standard PAW datasets for most non-metals. Those settings also gave the vibrations, and leave multiple bonds such as N₂'s about 1% too long. Energies are single points at those structures, with more accurate datasets and a cutoff of 600 eV, in r²SCAN+rVV10, rev-vdW-DF2, PBE0-D3(BJ) and r²SCAN. The last lacks long-range dispersion, and any of them may prefer another site or path than the first's. Spin is assumed to be absent. Energies have no zero-point or thermal term, unless they say so.", "cells": "The film is modelled by 6 periodic cells, with no surface, which were chosen from 8 for a low energy and a wide gap. First the learned potential PET-MAD-S 1.6 quenched them from the melt at a median of about 70 K/ps, with springs to keep hot anions from pairing. r²SCAN, in an earlier build of our DFT code, then aged each by keeping whichever of over 100 local disturbances lowered it, and r²SCAN+rVV10 relaxed it to zero stress. This case tried 5 of them, with their atoms relaxed again in VASP.", "check_against_measurements": "This case has no verdict of its own. r²SCAN+rVV10's medians, with zero-point energy, were compared with measurements by marks that were set beforehand. Plain, melt-quenched amorphous SiO₂ passes, against silica glass. For He, Ne, H₂, O₂, Ar and N₂ the barriers to diffusion are off by 0.11 eV (14%) on average, and the permeabilities, at 200 to 1,000 °C, by a factor of 5. With Kr too, the permeabilities' activation energies are off by 0.16 eV (19%). Ar's barriers are too high, and O₂'s and N₂'s too low. SiO₂ of ordinary density that was built by bond switching is too open: its permeabilities are about 30 times too high, and their activation energies just miss their mark of 25%. A looser set of four barriers to diffusion, whose real films may differ from these cells, is off by 44%, and misses its mark of 35%. He's in amorphous ZrSiO₄ is within 1%, and water's is too low by under 10% in SiO₂ and by about a quarter in porous SiCOH, but H₂'s in hydrogenated carbon is six times too high. Against membranes that probably have pores or defects, with no mark, the activation energies of He and H₂ in SiC:H are six to eight times too high, and in the most methylated SiCOH, He's is about 20% too high and CO₂'s a third of the measured one. So a deposited film may pass a gas far more easily than these cells do.", "known_errors": "These are of the barrier to permeation in r²SCAN+rVV10, with percentages of the values' mean size. A case's cells scatter by 0.42 eV (37%) on average, as a standard deviation, so a median of five is itself rough. In cells of 22 films, nearly all of light elements, eight k-points or single points in a second code (our DFT code) each moved it by under 0.01 eV (under 1%) on average. Relaxing at the final settings moved it by 0.02 eV (1%), mostly through one cell that fell by a fifth. In the learned potential, eight copies of the cell with one molecule lowered it by 0.04 eV (3%) on average, and by up to 0.12 eV, in the 20 that converged. A harder search from another seed gave the same value, to 0.03 eV, in 24 of 28 cells, a lower one in two, a higher one in one, and no path in one. ", "film_alone": {"atoms_in_a_cell": {"Al": 28, "Hf": 14, "O": 70}, "density_g_per_cm3": 5.81, "median_gap_at_Γ_eV": {"r²SCAN+rVV10": 4.54, "rev-vdW-DF2": 3.98, "PBE0-D3(BJ)": 6.43, "r²SCAN": 4.63}}, "definitions": "A cell's path is the lowest that was found on which the gas can go on without end, in any one direction, through the periodic film. A window is a narrow place between two voids, and a top is a maximum of the energy along a path. The barrier to permeation is the highest top's energy minus the free gas's, and is negative where the whole path lies below that. The barrier to diffusion is that top's energy minus the cell's lowest site's, for a gas that has come to equilibrium among the sites. The gas has to stay whole, with no new covalent bond, though it may bind to a metal's ion, and H₂O, NH₃, HF and H₂ to any cation. Nothing here includes pinholes, cracks, grain boundaries, pores wider than a cell or transport after a reaction, any of which can carry far more in a real film. The potential searched the windows, dropping any hop in which the gas reacts, and it alone shows that a path joins up. DFT converged those of its tops that could be the highest, and their rivals, and then relaxed to both sides of the highest. A ring is a loop of the film's bonds at that top. The gas is followed in straight lines from the top to the minima on both sides, and may cross the smallest ring well before or after the top, which counts only if that ring is still whole. A larger ring is also named if one was found around the gas at the top. A top's lowest vibration is taken for the one along the path, and is left out. The gas's vibrations are harmonic, with the film held. One whose force constant is negative or under 0.05 eV/Å² is listed as soft, and is raised to that wherever it's used. The film's strain energy is that of its atoms as they stand, with the gas taken away, minus the relaxed film's. Two of the film's atoms count as bonded up to 0.33 Å beyond their covalent radii's sum, but not a metal to a metal, Si or Ge, nor two cations that only share an edge. A bond is listed as broken or made only if their distance also changes by more than 0.5 Å.", "cells_with_a_value": 5, "doubts": ["Some of these results are doubtful; see the notes after them."], "median_barrier_to_permeation_eV": {"r²SCAN+rVV10": 4.63, "rev-vdW-DF2": 4.69, "PBE0-D3(BJ)": 4.86, "r²SCAN": 4.97}, "methods_with_dispersion_agree_on_that": {"on_the_sign": true, "spread_eV": 0.23, "as_a_percent_of_r²SCAN+rVV10's": 5}, "median_barrier_to_diffusion_eV": {"r²SCAN+rVV10": 3.72, "rev-vdW-DF2": 3.68, "PBE0-D3(BJ)": 3.75, "r²SCAN": 3.72}, "r²SCAN+rVV10's_medians_with_the_gas's_zero-point_energy_eV": {"permeation": 4.71, "diffusion": 3.71}, "rough_permeability": {"about": "By transition-state theory at each cell's highest top alone: (kT/h) × (q_top/q_gas) × exp(−E/kT) × L²/(3V) ÷ RT. E is the barrier to permeation with no zero-point energy, L the path's repeat and V the cell's volume. q_top is the partition function of the gas's vibrations there, less the lowest, and q_gas the free ideal gas's in a unit volume, both from the bottoms of their wells. Every method takes r²SCAN+rVV10's vibrations. For a dilute gas, the flux through a film is this times the difference in pressure, divided by the thickness. It leaves out other paths and tops, tunnelling, the film's own motion and any change in the film on heating. It's therefore uncertain by a power of ten at best, and by many where the barrier is high, the film is cold or the cells differ.", "median_log10_of_mol_per_m_s_Pa": {"25 °C": {"r²SCAN+rVV10": -95.4, "rev-vdW-DF2": -96.4, "PBE0-D3(BJ)": -99.3, "r²SCAN": -101.1}, "200 °C": {"r²SCAN+rVV10": -66.1, "rev-vdW-DF2": -66.7, "PBE0-D3(BJ)": -68.6, "r²SCAN": -69.7}, "400 °C": {"r²SCAN+rVV10": -51.2, "rev-vdW-DF2": -51.7, "PBE0-D3(BJ)": -52.9, "r²SCAN": -53.7}}, "r²SCAN+rVV10's_in_each_cell": {"25 °C": [-87.9, -91.6, -109.6, -108.6, -95.4], "200 °C": [-61.3, -63.5, -74.9, -74.4, -66.1], "400 °C": [-47.7, -49.3, -57.3, -57.0, -51.2]}}, "by_cell": {"cell 1": {"search": "The potential tried 71 windows and relaxed 33 hops among 47 sites, in 25,855 force calls. The path repeats after 11.0 Å. DFT was run at 2 of its 6 tops, and at 0 of rival paths.", "highest_top": {"energy_above_the_free_gas_eV": {"r²SCAN+rVV10": 4.2, "rev-vdW-DF2": 4.29, "PBE0-D3(BJ)": 4.34, "r²SCAN": 4.55}, "r²SCAN+rVV10": {"it_is": "a converged saddle", "zero-point_energy_above_the_free_gas's_eV": 0.08, "gas's_wavenumbers_per_cm": [210, 350, 450, 460, 2300], "gas's_bonds_Å": [1.126], "nearest_contacts_Å": "N···Hf 2.29, N···O 2.29, N···O 2.30, N···O 2.30, N···O 2.31, N···O 2.38", "gas's_Bader_charge": -0.24, "from_its_centre_to_the_untouched_film's_nearest_atom_Å": 1.92, "film's_largest_move_Å": "O 0.43", "film's_strain_energy_eV": 1.41, "film's_bonds_changed": "none", "gas's_atoms_from_its_centre_Å": "N -0.27 -0.28 0.41; N 0.27 0.28 -0.41", "film's_atoms_within_4_Å_of_that_centre": "O 0.05 -2.05 -1.03; O 0.08 1.61 1.68; O 1.61 -1.01 1.51; Al 1.48 -1.96 0.03; O -1.14 1.92 -1.17; Hf -0.17 -0.46 -2.53; O -2.50 0.40 0.93; Al 0.64 2.62 0.17; Al -2.54 0.84 -0.78; Al 1.70 0.88 2.07; O 2.23 1.74 0.50; O -2.22 -0.57 -1.86; Al -1.57 1.31 2.15; O 1.61 0.33 -2.68; O 2.87 -1.48 -0.94; O -2.15 -2.04 2.20; Al -0.94 -3.48 -0.87; O -1.42 0.21 3.50; Al -3.42 -1.18 1.36; O 1.51 -3.66 0.43"}}, "barrier_to_diffusion_eV": {"r²SCAN+rVV10": 2.46, "rev-vdW-DF2": 2.38, "PBE0-D3(BJ)": 2.34, "r²SCAN": 2.42}, "the_step_across_that_top_in_r²SCAN+rVV10": {"gas's_move_Å": 5.1, "film's_largest_move_Å": 1.1, "smallest_ring_found_that_the_gas_passes_through": "Al₄HfO₅", "top_above_the_minima_on_its_two_sides,_at_the_relaxations'_settings_eV": [1.59, 1.04]}}, "cell 2": {"search": "The potential tried 72 windows and relaxed 95 hops among 53 sites, in 62,294 force calls. The path repeats after 14.8 Å. DFT was run at 2 of its 12 tops, and at 0 of rival paths.", "highest_top": {"energy_above_the_free_gas_eV": {"r²SCAN+rVV10": 4.44, "rev-vdW-DF2": 4.57, "PBE0-D3(BJ)": 4.6, "r²SCAN": 4.8}, "r²SCAN+rVV10": {"it_is": "a converged saddle", "zero-point_energy_above_the_free_gas's_eV": 0.07, "gas's_wavenumbers_per_cm": [290, 320, 380, 430, 2240], "gas's_bonds_Å": [1.131], "nearest_contacts_Å": "N···O 2.20, N···Al 2.25, N···O 2.26, N···O 2.29, N···O 2.42, N···O 2.46", "gas's_Bader_charge": -0.27, "from_its_centre_to_the_untouched_film's_nearest_atom_Å": 1.62, "film's_largest_move_Å": "O 0.77", "film's_strain_energy_eV": 1.82, "film's_bonds_changed": {"broken": {"Al–O": 1}, "made": {"Hf–O": 1}}, "gas's_atoms_from_its_centre_Å": "N 0.48 0.29 -0.05; N -0.48 -0.29 0.05", "film's_atoms_within_4_Å_of_that_centre": "Al 1.73 -1.57 0.16; O 0.35 -2.17 -0.89; O 0.55 0.77 -2.20; O -0.43 1.67 1.72; O 1.19 -1.14 1.83; O -1.96 1.11 -1.00; Al -1.14 0.07 -2.30; Al -1.20 2.29 0.26; Hf -0.37 -0.06 2.78; O 2.94 -0.87 -1.02; O -1.72 -1.60 -2.28; O 0.20 3.33 -0.03; O -1.84 -1.46 2.38; O 2.92 1.06 1.31; Al -0.90 -3.24 -0.23; Hf 1.59 2.74 1.46; O -3.18 0.61 1.39; Al 2.62 -0.22 2.45; Hf 2.25 -0.22 -2.94; O -2.51 -2.80 0.30; O 1.51 0.95 3.33; Al -3.44 -1.21 1.39; O 2.21 -3.23 0.37; Al -3.69 1.49 -0.21"}}, "barrier_to_diffusion_eV": {"r²SCAN+rVV10": 3.63, "rev-vdW-DF2": 3.68, "PBE0-D3(BJ)": 3.63, "r²SCAN": 3.6}, "the_step_across_that_top_in_r²SCAN+rVV10": {"gas's_move_Å": 4.2, "film's_largest_move_Å": 0.8, "smallest_ring_found_that_the_gas_passes_through": "Al₃Hf₂O₅", "top_above_the_minima_on_its_two_sides,_at_the_relaxations'_settings_eV": [1.68, 0.56]}}, "cell 3": {"search": "The potential tried 71 windows and relaxed 138 hops among 79 sites, in 73,697 force calls. The path repeats after 14.5 Å. DFT was run at 3 of its 30 tops, and at 0 of rival paths.", "highest_top": {"energy_above_the_free_gas_eV": {"r²SCAN+rVV10": 5.5, "rev-vdW-DF2": 5.59, "PBE0-D3(BJ)": 5.6, "r²SCAN": 5.87}, "r²SCAN+rVV10": {"it_is": "a converged saddle", "zero-point_energy_above_the_free_gas's_eV": 0.08, "gas's_wavenumbers_per_cm": [250, 330, 450, 510, 2260], "gas's_bonds_Å": [1.13], "nearest_contacts_Å": "N···O 2.06, N···Al 2.09, N···Al 2.25, N···O 2.29, N···O 2.48, N···O 2.48", "gas's_Bader_charge": -0.31, "from_its_centre_to_the_untouched_film's_nearest_atom_Å": 1.58, "film's_largest_move_Å": "O 1.18", "film's_strain_energy_eV": 3.37, "part_of_that_which_stays_once_the_film_is_relaxed_without_the_gas_eV": 1.33, "film's_bonds_changed": {"broken": {"Al–O": 5, "Hf–O": 2}, "made": {"Hf–O": 1}}, "gas's_atoms_from_its_centre_Å": "N -0.03 -0.46 -0.32; N 0.03 0.46 0.32", "film's_atoms_within_4_Å_of_that_centre": "O 2.05 0.72 0.64; O -2.11 -0.09 0.94; Al 2.18 -0.46 -0.75; Al -1.93 -1.32 -0.26; O -1.90 1.14 -1.21; O 1.00 2.04 -1.32; O 0.51 -1.01 2.43; O 1.46 -0.65 -2.30; O 2.18 -1.81 0.51; O -1.06 -2.70 0.33; Al 0.04 -2.60 1.76; Al 2.26 -0.41 2.14; O -2.04 -1.47 -1.97; Al 2.27 2.37 -0.09; Hf -0.67 2.38 -2.17; O -1.17 2.93 1.20; Hf -2.73 1.82 0.81; Hf 0.37 2.45 2.65; Hf -2.18 -0.49 2.89; Al -2.72 0.17 -2.55; Al 0.46 -0.56 -3.67; O -1.50 1.38 3.14; O -0.78 0.78 -3.61; O 1.91 1.13 3.19; O 1.56 3.50 1.09"}}, "barrier_to_diffusion_eV": {"r²SCAN+rVV10": 3.72, "rev-vdW-DF2": 3.64, "PBE0-D3(BJ)": 3.75, "r²SCAN": 3.72}, "the_step_across_that_top_in_r²SCAN+rVV10": {"gas's_move_Å": 2.4, "film's_largest_move_Å": 1.9, "smallest_ring_found_that_the_gas_passes_through": "Al₄Hf₂O₆", "top_above_the_minima_on_its_two_sides,_at_the_relaxations'_settings_eV": [0.94, 1.25]}}, "cell 4": {"search": "The potential tried 70 windows and relaxed 111 hops among 79 sites, in 63,656 force calls. The path repeats after 15.5 Å. DFT was run at 2 of its 15 tops, and at 6 of rival paths.", "highest_top": {"energy_above_the_free_gas_eV": {"r²SCAN+rVV10": 5.42, "rev-vdW-DF2": 5.39, "PBE0-D3(BJ)": 5.7, "r²SCAN": 5.79}, "r²SCAN+rVV10": {"it_is": "a converged saddle", "zero-point_energy_above_the_free_gas's_eV": 0.1, "gas's_wavenumbers_per_cm": [300, 390, 500, 630, 2230], "gas's_bonds_Å": [1.134], "nearest_contacts_Å": "N···O 2.03, N···Al 2.12, N···O 2.17, N···Hf 2.27, N···O 2.27, N···O 2.35", "gas's_Bader_charge": -0.33, "from_its_centre_to_the_untouched_film's_nearest_atom_Å": 1.89, "film's_largest_move_Å": "O 0.48", "film's_strain_energy_eV": 1.84, "film's_bonds_changed": "none", "gas's_atoms_from_its_centre_Å": "N 0.23 -0.52 0.04; N -0.23 0.52 -0.04", "film's_atoms_within_4_Å_of_that_centre": "Al 1.63 0.03 -1.45; O -0.49 -0.83 2.06; O 0.64 1.51 -1.59; Hf -2.15 -0.24 0.90; O -1.65 -1.82 -0.48; O 0.96 1.50 1.78; O 0.62 -1.35 -2.04; O 2.54 -0.10 0.10; Hf 1.56 -0.46 2.11; O -2.57 0.94 -0.86; O -1.63 1.62 1.74; Al -0.28 -2.80 -1.34; Hf -1.50 2.62 -1.46; Al -0.26 2.37 2.72; Al 1.72 2.89 -1.48; O 2.64 -0.05 -2.87; Al -0.74 -1.58 3.57; Al 1.13 -0.90 -3.71"}}, "barrier_to_diffusion_eV": {"r²SCAN+rVV10": 4.77, "rev-vdW-DF2": 4.49, "PBE0-D3(BJ)": 4.88, "r²SCAN": 4.78}}, "cell 5": {"search": "The potential tried 70 windows and relaxed 86 hops among 65 sites, in 58,549 force calls. The path repeats after 10.9 Å. DFT was run at 1 of its 9 tops, and at 2 of rival paths.", "highest_top": {"energy_above_the_free_gas_eV": {"r²SCAN+rVV10": 4.63, "rev-vdW-DF2": 4.69, "PBE0-D3(BJ)": 4.86, "r²SCAN": 4.97}, "r²SCAN+rVV10": {"it_is": "a converged saddle", "zero-point_energy_above_the_free_gas's_eV": 0.08, "gas's_wavenumbers_per_cm": [320, 400, 430, 500, 2160], "gas's_bonds_Å": [1.142], "nearest_contacts_Å": "N···O 2.11, N···O 2.30, N···O 2.31, N···Hf 2.32, N···O 2.39, N···Al 2.40", "gas's_Bader_charge": -0.3, "from_its_centre_to_the_untouched_film's_nearest_atom_Å": 1.99, "film's_largest_move_Å": "O 0.77", "film's_strain_energy_eV": 1.62, "film's_bonds_changed": {"made": {"Al–O": 1}}, "gas's_atoms_from_its_centre_Å": "N -0.14 -0.01 -0.55; N 0.14 0.01 0.55", "film's_atoms_within_4_Å_of_that_centre": "O -1.62 1.49 -0.35; Hf 2.24 -0.45 -0.35; O 1.53 1.83 -0.13; Al -0.12 2.38 0.29; Al -0.96 -2.12 0.61; O 0.82 -2.19 0.74; O -2.02 -1.34 -0.60; Al -2.52 0.20 0.59; O 1.43 -1.00 -2.16; O -1.90 -1.04 1.80; O -0.13 2.40 2.08; O 2.99 -0.84 1.48; O -2.78 1.48 1.92; Al -2.55 -1.98 -2.13; O -0.81 3.76 -0.42; Al -1.54 1.83 3.07; Al -2.31 2.82 -1.37; O 3.83 0.74 -0.49; Al 0.75 -1.01 -3.76"}}, "barrier_to_diffusion_eV": {"r²SCAN+rVV10": 3.89, "rev-vdW-DF2": 3.76, "PBE0-D3(BJ)": 4.03, "r²SCAN": 3.87}, "the_step_across_that_top_in_r²SCAN+rVV10": {"gas's_move_Å": 4.3, "film's_largest_move_Å": 0.8, "smallest_ring_found_that_the_gas_passes_through": "Al₃HfO₄", "top_above_the_minima_on_its_two_sides,_at_the_relaxations'_settings_eV": [3.23, 2.6]}}}, "notes_on_the_results": {"doubts": ["The gas broke up or bonded to the film in 35 of the learned potential's 1170 relaxations to a site. Those runs are left out. Many starts force it into tight places, so that share isn't a likelihood. Such a reaction could hold it more tightly, or carry it through in another form. A path also has to go round any hop in which it reacts, which can make the barrier far higher.", "At cell 1's lowest site, the film has settled 0.05 eV below its first form, even with the gas taken out, so that energy counts from the settled film.", "At cell 3's highest top, the gas has taken 0.3 of an electron, so it's partly an ion, which semilocal functionals tend to favour.", "In cell 3, r²SCAN+rVV10 confirmed no saddle at 1 of the path's tops, and slid well aside and below the proposal there, so the value may be too low.", "The search in cell 3 stopped at its limit, so a lower path is more likely to have been missed there.", "In r²SCAN+rVV10 the gas reacts with the film on its way down from cell 4's highest top. That top is still counted, but the gas wouldn't stay whole on that path.", "At cell 4's highest top, the gas has taken 0.3 of an electron, so it's partly an ion, which semilocal functionals tend to favour.", "The search in cell 4 stopped at its limit, so a lower path is more likely to have been missed there.", "At cell 5's highest top, the gas has taken 0.3 of an electron, so it's partly an ion, which semilocal functionals tend to favour.", "The search in cell 5 stopped at its limit, so a lower path is more likely to have been missed there."]}, "run_times": ["r²SCAN+rVV10 relaxation and vibrations of the free gas, in VASP (2 atoms): 443 s on 16 vCPUs (Intel Xeon).", "single points in r²SCAN+rVV10, then rev-vdW-DF2, then r²SCAN, then PBE0-D3(BJ), in VASP, 17 runs (2 to 114 atoms): 156 to 3,462 s each on 16 vCPUs (AMD EPYC, Intel Xeon).", "r²SCAN+rVV10 relaxation of the film alone, in VASP, 15 runs (112 atoms): 220 to 840 s each on 16 vCPUs (AMD EPYC, Intel Xeon).", "the search for sites and paths with the learned potential PET-MAD-S 1.6, 5 runs (114 atoms): 4,259 to 12,909 s each on 16 vCPUs (AMD EPYC, Intel Xeon).", "r²SCAN+rVV10 relaxation of the gas at a site, in VASP, 11 runs (114 atoms): 235 to 439 s each on 16 vCPUs (AMD EPYC, Intel Xeon).", "r²SCAN+rVV10 search for the saddle at a top, in VASP, 18 runs (114 atoms): 418 to 2,029 s each on 16 vCPUs (AMD EPYC, Intel Xeon).", "r²SCAN+rVV10 relaxations from both sides of the highest top, in VASP, 5 runs (114 atoms): 836 to 2,545 s each on 16 vCPUs (AMD EPYC, Intel Xeon).", "single points in r²SCAN+rVV10, in VASP, 10 runs (112 atoms): 251 to 416 s each on 16 vCPUs (AMD EPYC, Intel Xeon).", "r²SCAN+rVV10 vibrations of the gas in the held film, in VASP, 10 runs (114 atoms): 681 to 1,082 s each on 16 vCPUs (AMD EPYC, Intel Xeon)."]}